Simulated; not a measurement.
{"series": "P adatoms on faces of Cu", "what_changes": "the face", "about": "These values are gathered from the members' own records, and the series may have further members that aren't given here. A pair of members is compared in the methods that have both. The methods disagree on it if two put it in opposite orders, each by more than any stated margin, and it's otherwise too close to tell if one is within that margin. Signs are counted likewise. A percentage is null where the mean size is within the margin. Agreement between methods doesn't show that they're right.", "quantities": [{"quantity": "barrier for hopping, in the easiest direction, in eV", "methods_and_checks": ["Plane-wave PAW in the DFT code. Sites and paths were searched on a learned potential that was corrected to each member's first method, and were converged in every semilocal one, while any hybrid's values are single points. A barrier for hopping is the highest saddle on the lowest route that was found from the adatom's lowest site to a copy of it, less that site's energy. On flat faces, mostly of metals, r²SCAN+rVV10's barriers have a median error of 26% against 87 measurements, which misses our mark of 20%."], "members": [{"member": "Cu(100)", "r²SCAN+rVV10": 1.167, "PBEsol": 1.178, "RPBE": 1.069}, {"member": "Cu(110)", "r²SCAN+rVV10": 0.42, "PBEsol": 0.414, "RPBE": 0.391}, {"member": "Cu(111)", "r²SCAN+rVV10": 0.074, "PBEsol": 0.073, "RPBE": 0.076}], "agreement": {"margin": 0.02, "all methods": {"on_each_member's_sign": {"agree": 3, "disagree": 0}, "on_each_pair's_order": {"agree": 3, "disagree": 0}}, "PBEsol against r²SCAN+rVV10": {"on_each_member's_sign": {"agree": 3, "disagree": 0}, "on_each_pair's_order": {"agree": 3, "disagree": 0}, "mean_difference": 0.00133, "mean_absolute_difference_as_percent_of_the_mean_size": 1.1, "mean_absolute_difference_in_changes_between_members_as_percent_of_their_mean_size": 1.6}, "RPBE against r²SCAN+rVV10": {"on_each_member's_sign": {"agree": 3, "disagree": 0}, "on_each_pair's_order": {"agree": 3, "disagree": 0}, "mean_difference": -0.0417, "mean_absolute_difference_as_percent_of_the_mean_size": 7.8, "mean_absolute_difference_in_changes_between_members_as_percent_of_their_mean_size": 9.1}}}, {"quantity": "adsorption energy, in eV", "methods_and_checks": ["Plane-wave PAW in the DFT code. Sites and paths were searched on a learned potential that was corrected to each member's first method, and were converged in every semilocal one, while any hybrid's values are single points. An adsorption energy is from the clean slab and the free atom, and is negative where the atom binds. Against 26 measured adsorption energies of metal atoms, nearly all on metals, r²SCAN+rVV10's median error is 26% (0.53 eV; always guessing the measured median gives 15%), and it binds too strongly in 21. That misses our mark of 10%."], "members": [{"member": "Cu(100)", "r²SCAN+rVV10": -4.741, "PBEsol": -5.029, "RPBE": -4.046}, {"member": "Cu(110)", "r²SCAN+rVV10": -4.956, "PBEsol": -5.251, "RPBE": -4.205}, {"member": "Cu(111)", "r²SCAN+rVV10": -3.856, "PBEsol": -4.146, "RPBE": -3.291}], "agreement": {"margin": 0.02, "all methods": {"on_each_member's_sign": {"agree": 3, "disagree": 0}, "on_each_pair's_order": {"agree": 3, "disagree": 0}}, "PBEsol against r²SCAN+rVV10": {"on_each_member's_sign": {"agree": 3, "disagree": 0}, "on_each_pair's_order": {"agree": 3, "disagree": 0}, "mean_difference": -0.291, "mean_absolute_difference_as_percent_of_the_mean_size": 6.4, "mean_absolute_difference_in_changes_between_members_as_percent_of_their_mean_size": 0.6}, "RPBE against r²SCAN+rVV10": {"on_each_member's_sign": {"agree": 3, "disagree": 0}, "on_each_pair's_order": {"agree": 3, "disagree": 0}, "mean_difference": 0.67, "mean_absolute_difference_as_percent_of_the_mean_size": 14.8, "mean_absolute_difference_in_changes_between_members_as_percent_of_their_mean_size": 16.9}}}]}